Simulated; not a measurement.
{"material": "amorphous Zr₃₆Cu₂₅Al₂₁Ta₁₈", "family": "amorphous metals", "design": {"base": "Zr", "second": "Ta", "second_percent": 18, "third": "Al", "third_percent": 21, "fourth": "Cu", "fourth_percent": 25}, "nominal_atomic_percent": {"Al": 21.0, "Cu": 25.0, "Ta": 18.0, "Zr": 36.0}, "method": "One cell of this glass, which learned potentials quenched from the melt and DFT then relaxed. One cell's values scatter about the glass's. So fast a quench leaves more disorder than a real glass has, and the composition may really crystallise or unmix. VASP then calculated the cells in r²SCAN at one k-point, without spin. A cell counts as relaxed if no force is over 0.15 eV/Å. For the moduli, our DFT code relaxed the atoms of this cell further, to a tolerance of 0.01 eV/Å, in r²SCAN at one k-point, at VASP's volume and with spin treated as in VASP. No atom moved by more than 0.02 Å. Our DFT code then relaxed the atoms again under each of six strains, at ±1%. A cell gives no moduli if an atom then moves by over 0.15 Å. One k-point is coarse for a metal, so a finer mesh could move the moduli either way. The moduli are Voigt's averages, an upper bound. Neighbours are counted within the mean of their solid-angle shells, and their means are over the atoms. The mean bond length averages each kind of bond's median. The formation energy is from the elements' crystals and molecules, whose runs had their own cutoff and k-meshes, with no correction.", "check_against_measurements": {"summary": "Against measurements on amorphous metals, this method's mean error, and its root-mean-square error in a change, were: density 3% high and 9% (31 cases); Young's modulus 9% low and 17% (58 cases, and 2 with no value). Over amorphous materials of all sorts, they were 1% high and 2% for 50 bond lengths, and 1% high and 13% for 53 coordination numbers. No formation energy or thermal conductivity was compared. Magnetisations were compared almost only for alloys rich in Fe, Co and Ni. The spins start parallel, so a dilute alloy can keep a moment here and really be no ferromagnet, as Co₄₅Y₅₅ did, with 0.12 T. Moduli for which DFT relaxed the atoms under strain, as here, weren't compared with measurements. In those that were, a learned potential proposed how the atoms shift, which relaxes them less fully, and so gives stiffer values. So this record's method is probably further below measured moduli, on average, than that comparison shows.", "properties": {"density": {"bar": "missed, with an error in a change of 9%, against a bar of 5.5% and 80% for predicting no change", "least_change_taken_as_resolved": "10%"}, "Young's modulus": {"bar": "unchecked", "least_change_taken_as_resolved": "22%"}}}, "atoms_in_the_cell": {"Al": 21, "Cu": 25, "Ta": 18, "Zr": 36}, "density_g_per_cm3": 8.059, "youngs_modulus_gpa": 91.928, "mean_coordination": 12.3, "mean_bond_length_angstrom": 2.946, "formation_energy_ev_per_atom": -0.112, "bulk_modulus_gpa": 124.75, "shear_modulus_gpa": 33.375, "failures": [], "structure_from_the_learned_potential": {"cubic_cell_side_angstrom": 12.167, "positions_angstrom": {"Al": [[7.074, 9.124, 11.688], [0.635, 1.81, 7.366], [5.892, 0.824, 11.662], [4.151, 11.899, 9.164], [1.207, 6.747, 8.362], [4.382, 4.473, 2.387], [2.64, 7.877, 10.574], [1.449, 11.018, 10.655], [9.051, 2.537, 5.931], [12.143, 1.387, 0.294], [1.32, 3.67, 11.584], [5.932, 4.923, 8.027], [11.974, 9.113, 4.573], [10.6, 0.317, 5.964], [7.484, 1.452, 3.538], [1.946, 11.563, 1.122], [6.63, 4.595, 10.556], [8.683, 5.945, 1.381], [10.184, 10.858, 1.236], [10.207, 1.69, 10.281], [2.886, 0.297, 3.96]], "Cu": [[6.366, 10.868, 9.859], [0.474, 1.469, 10.044], [1.336, 1.668, 5.04], [1.839, 0.01, 8.534], [11.064, 8.824, 2.416], [2.447, 2.564, 8.988], [5.696, 0.21, 7.4], [11.328, 11.487, 11.426], [12.056, 8.587, 7.03], [10.619, 7.263, 0.486], [3.109, 8.593, 1.02], [4.102, 3.538, 7.447], [10.527, 1.973, 7.892], [9.657, 9.298, 11.631], [7.323, 4.681, 5.703], [11.171, 4.121, 7.05], [9.853, 1.336, 3.834], [7.853, 2.225, 10.735], [4.228, 11.368, 1.888], [9.547, 5.181, 5.81], [1.056, 7.506, 3.041], [7.993, 12.013, 5.516], [6.233, 3.596, 3.752], [11.287, 2.731, 2.116], [4.327, 9.49, 9.122]], "Ta": [[5.509, 2.306, 9.33], [0.262, 6.172, 10.956], [3.378, 1.187, 6.804], [3.59, 10.464, 6.498], [5.023, 8.406, 5.156], [8.493, 8.626, 1.85], [9.69, 10.714, 3.835], [7.537, 9.275, 4.446], [3.792, 7.059, 3.073], [12.028, 3.994, 9.318], [1.901, 5.035, 3.848], [1.901, 9.532, 8.36], [3.571, 2.877, 4.588], [11.96, 6.231, 5.302], [8.552, 8.966, 9.103], [4.091, 7.246, 7.705], [4.509, 3.471, 11.945], [9.367, 1.307, 1.199]], "Zr": [[12.091, 12.096, 3.044], [9.653, 7.329, 4.212], [4.267, 10.337, 11.636], [8.978, 3.985, 3.377], [4.94, 1.615, 2.19], [2.451, 5.989, 0.729], [8.777, 6.705, 10.763], [11.676, 3.276, 4.625], [2.959, 1.249, 11.337], [8.626, 3.89, 8.543], [4.592, 5.415, 5.433], [11.289, 11.533, 8.69], [6.424, 9.869, 7.352], [5.876, 7.408, 9.721], [6.217, 2.415, 6.184], [2.199, 7.735, 5.724], [0.99, 11.233, 5.991], [6.778, 6.443, 3.484], [3.344, 5.004, 9.787], [8.268, 0.491, 8.128], [2.518, 9.791, 3.437], [5.683, 6.444, 0.478], [10.423, 6.584, 8.088], [5.506, 11.567, 4.605], [11.548, 8.797, 9.829], [7.155, 3.414, 0.986], [1.957, 2.597, 2.08], [1.768, 4.445, 6.708], [8.57, 11.685, 11.048], [11.742, 5.472, 2.088], [5.574, 9.077, 2.257], [0.567, 8.975, 0.445], [9.68, 9.7, 6.627], [10.221, 4.04, 11.86], [7.317, 11.373, 1.737], [7.488, 7.125, 6.832]]}}, "structure_relaxed_by_dft": {"cubic_cell_side_angstrom": 12.146, "positions_angstrom": {"Al": [[7.056, 9.142, 11.659], [0.609, 1.837, 7.341], [5.932, 0.894, 11.743], [4.0, 11.841, 9.146], [1.271, 6.758, 8.364], [4.381, 4.476, 2.417], [2.778, 7.843, 10.57], [1.403, 11.098, 10.67], [9.063, 2.54, 5.904], [12.136, 1.31, 0.292], [1.257, 3.661, 11.58], [5.917, 4.893, 8.023], [11.948, 9.092, 4.556], [10.601, 0.311, 5.926], [7.425, 1.491, 3.571], [2.012, 11.618, 1.164], [6.61, 4.577, 10.528], [8.698, 5.978, 1.396], [10.137, 10.893, 1.221], [10.149, 1.695, 10.319], [2.859, 0.277, 3.938]], "Cu": [[6.278, 10.916, 9.797], [0.445, 1.51, 10.019], [1.334, 1.698, 5.018], [1.738, 0.021, 8.497], [11.085, 8.837, 2.339], [2.449, 2.519, 8.96], [5.649, 0.157, 7.48], [11.223, 11.469, 11.355], [12.078, 8.579, 7.019], [10.615, 7.257, 0.423], [3.207, 8.52, 0.944], [4.064, 3.55, 7.434], [10.493, 1.954, 7.925], [9.638, 9.313, 11.609], [7.318, 4.643, 5.687], [11.172, 4.061, 6.961], [9.807, 1.286, 3.773], [7.828, 2.299, 10.79], [4.296, 11.319, 1.971], [9.515, 5.195, 5.84], [1.034, 7.48, 3.061], [8.012, 11.975, 5.462], [6.173, 3.578, 3.8], [11.242, 2.693, 2.029], [4.313, 9.428, 9.113]], "Ta": [[5.545, 2.215, 9.298], [0.352, 6.2, 10.914], [3.394, 1.16, 6.781], [3.566, 10.362, 6.504], [5.039, 8.333, 5.183], [8.482, 8.629, 1.827], [9.692, 10.646, 3.8], [7.525, 9.254, 4.457], [3.76, 7.04, 3.089], [11.885, 4.023, 9.318], [1.874, 5.006, 3.821], [1.879, 9.524, 8.436], [3.553, 2.862, 4.64], [11.954, 6.183, 5.273], [8.612, 9.049, 9.081], [4.17, 7.193, 7.708], [4.579, 3.465, 11.952], [9.234, 1.346, 1.094]], "Zr": [[12.081, 12.034, 3.05], [9.664, 7.247, 4.121], [4.254, 10.412, 11.617], [8.965, 3.957, 3.35], [4.909, 1.624, 2.19], [2.459, 5.959, 0.743], [8.751, 6.688, 10.704], [11.666, 3.283, 4.486], [2.995, 1.305, 11.356], [8.603, 3.876, 8.523], [4.576, 5.418, 5.443], [11.145, 11.502, 8.649], [6.438, 9.86, 7.344], [5.938, 7.386, 9.689], [6.234, 2.388, 6.263], [2.205, 7.708, 5.71], [1.006, 11.181, 6.005], [6.763, 6.412, 3.45], [3.324, 4.975, 9.801], [8.232, 0.535, 8.123], [2.494, 9.732, 3.379], [5.677, 6.488, 0.429], [10.445, 6.569, 8.065], [5.488, 11.54, 4.659], [11.527, 8.799, 9.833], [7.13, 3.562, 1.068], [1.941, 2.565, 2.063], [1.741, 4.467, 6.74], [8.46, 11.664, 11.014], [11.778, 5.477, 2.004], [5.594, 9.014, 2.242], [0.658, 8.938, 0.41], [9.67, 9.638, 6.553], [10.199, 4.057, 11.899], [7.301, 11.349, 1.814], [7.496, 7.082, 6.811]]}}, "run_times": ["tight r²SCAN relaxation in our DFT code, 6 runs (100 atoms): 33 to 153 s each on 16 vCPUs (AMD EPYC, Intel Xeon).", "r²SCAN relaxations in our DFT code at a strain of each sign, 17 runs (100 atoms): 69 to 481 s each on 16 vCPUs (AMD EPYC, Intel Xeon)."]}